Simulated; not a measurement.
{"formula": "Cs2RbInP2", "space_group": "Ibam", "property": "point defect", "of": {"defect": "O on P's site"}, "method": {"name": "r²SCAN+rVV10 supercell at one k-point, searched from several starting structures in PBEsol, corrected for its size, and set against HSE06's band edges", "program": "VASP 6.6.1, with our DFT code for the band edges and the permittivity, and pydefect 0.10.1 for the correction"}, "notes": ["Charges from +1 to −3 were calculated, in a supercell of 48 atoms whose images lie 10.4 Å apart. There, at one mean-value k-point, away from Γ, VASP relaxed 23 defect structures with PBEsol, and then, with r²SCAN+rVV10, the best at each charge that the defect held. A relaxation stops, often at its first step in the second functional, once it is predicted to gain under 4 meV more in the first or 8 meV in the second, and that gain is counted. One that runs out of steps may have up to 50 meV left. The size correction (after Kumagai and Oba) uses a static permittivity of 9.5 to 14.1 by axis.", "O₂ is taken as no richer than at 1000 K and 1 bar, and all else is at 0 K.", "The remaining notes are on the crystal's structure and ground state.", "The gap in r²SCAN+rVV10 is typically 20 to 30% too narrow, by our tests."], "caution": "Some of these results are doubtful; see the notes after them.", "values": {"host_band_gap_eV": 1.55, "stable_charges": [1, -1], "further_charges_may_be_stable": true, "transition_levels": [{"charges": "+1/-1", "above_valence_band_eV": 1.39, "below_conduction_band_eV": 0.17}], "formation_energy_with_fermi_level_at_valence_band_top_eV": {"+1": 0.79, "-1": 3.56, "-2": 5.76}, "formation_energy_with_fermi_level_in_mid_gap_eV": 1.56, "growth_for_these_energies": {"favours_the_defect": "most", "chemical_potentials_from_elements_at_0_K_eV": {"O": -4.45, "P": -1.24}, "in_equilibrium_with": ["solid Cs₂In₃ from the Materials Project", "solid Cs₆InP₃ (structure by analogy)", "solid Rb₆InP₃ (structure by analogy)", "solid Rb₃PO₄ from the Materials Project"]}}, "structure": {"cell": {"a": 7.793, "b": 15.658, "c": 6.931}, "sites": [["Cs", "8j", 0.2345, 0.3218, 0], ["Rb", "4a", 0, 0, 0.25], ["In", "4b", 0.5, 0, 0.25], ["P", "8j", 0.1808, 0.5909, 0]], "relaxed_in": "r²SCAN+rVV10", "starting_structure": "a calculated one from the Alexandria database"}, "ground_state": {"method": "r²SCAN+rVV10", "program": "our DFT code", "energy_above_hull_meV_per_atom": 0, "magnetic_order": "none"}, "notes_on_the_results": {"notes": ["Aligned by the mean electrostatic potential, HSE06's valence-band top lies 0.30 eV below r²SCAN+rVV10's, and its conduction-band bottom 0.11 eV above r²SCAN+rVV10's, whose gap is 1.14 eV with the supercell's settings. Unless it is said below, a deep level stays put while those edges move, so its depth changes by that edge's shift.", "The level (+1/−1) is where those two charges cross, but the charge 0 may be stable between them, since the search for a trapped electron found only one that has at most a quarter of its orbital on any one atom, and whose depth this method can't give. The charge of −1 may not be stable at all, since the state at a charge of 0 may lie lower.", "At a charge of +1, it has 2 In at 2.21 Å, 2 Rb at 3.10 Å and 1 Cs at 3.28 Å, where P had 2 In at 2.65 Å, 2 Rb at 3.35 Å and 2 Cs at 3.51 to 3.68 Å (of which 1 Cs is now 4.50 Å away), and lies 0.8 Å off the site. At a charge of −1, it has 4 Cs at 2.64 to 3.01 Å and 2 Rb at 2.64 to 3.46 Å, where P had 2 In at 2.65 Å, 2 Rb at 3.35 Å and 2 Cs at 3.51 to 3.68 Å (of which 1 Cs is now 5.72 Å away and 2 In are now 4.82 to 5.38 Å away), and lies 3.0 Å off the site, and one Cs atom has moved 0.8 Å towards the defect's site.", "These further numbers aren't settled. A state at a charge of 0 isn't counted, since a carrier might trap itself more deeply. If it is counted, then by r²SCAN+rVV10's own states, at +1, 0, −1, −2 and −3, the metastable (+1/0) lies 0.16 eV below the conduction-band bottom. At a charge of 0 the search for a trapped electron found one that is bound by 0.23 eV, but only 17% of it lies on its leading atom. The distortion that traps the electron costs 0.22 eV, so that its light would peak at 1.10 eV.", "With the Fermi level at the valence-band top, the formation energy is 8.18 eV at a charge of −3. By these runs that charge is never stable, and in a larger cell the defect may not keep it.", "At a charge of −1 it has moved so far that it is really an interstitial beside a vacancy. Only the nearest neighbours are listed, so longer bonds may be left out."], "on_the_method": {"known_error": "Twenty donors' levels were 0.15 eV from measured ones on average, but the seven deeper than 0.1 eV were 0.4 off and the worst 1.4; formation energies were 0.5 eV off for Schottky and Frenkel pairs, nearly all in halides, and a like calculation of neutral oxygen vacancies was 0.8 eV off."}}, "run_times": {"this_property": ["Our DFT code, r²SCAN single point, 2 runs (12 atoms): 11 s (24 k-points) and 16 s (96 k-points) on 4 vCPUs (Intel Xeon).", "Our DFT code, r²SCAN single point with band energies, 3 runs (12 atoms): from 14 s (48 k-points, bands at 4 k-points) to 22 s (24 k-points, bands at 30 k-points) on 4 vCPUs (Intel Xeon), summing to 52 s.", "Our DFT code, HSE06 single point with band energies (12 atoms, 32 k-points, bands at 2 k-points): 1.7 min on 16 vCPUs (AMD EPYC).", "Our DFT code, r²SCAN DFPT Γ-point phonons, permittivity and Born charges with their ground state (12 atoms, 48 k-points, further k-points of its own for the field's response): 43 s on 16 vCPUs (AMD EPYC).", "pydefect, finite-size charge corrections, 32 runs: 2 to 5 s each on 4 vCPUs, summing to 1.7 min.", "Its runs, timed or not, include those on the perfect crystal, and any on an element, but not those behind its hull of competing phases."]}}